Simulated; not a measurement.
{"property": "core-level binding energies and their shifts (XPS)", "surface": "bare InP(110)", "species": "GaMe3 (trimethylgallium), after a reaction on the surface. It is split into C2H6Ga (bonded to the surface's P) and CH3 (bonded to the surface's In). Within the adsorbate 1 Ga–C bond opened.", "structure_from": "r²SCAN+rVV10 in our DFT code relaxed it, after a search with a learned potential. That search was for the whole adsorbate and met this product on the way, so other products may lie lower, and the barrier to it wasn't calculated. In that functional it lies at -1.37 eV from the clean slab and the free adsorbate.", "series": ["Core levels of the products of the adsorption of the compounds MMe3 on bare InP(110), changing the central atom M", "Core levels of the products of the adsorption of GaMe3 on the bare (110) faces of zinc-blende semiconductors, changing the compound"], "slab": "The slab was cut from the bulk crystal, with 5 atomic layers and a bare, relaxed back. The lowest 2 are held. Here its cell has 30 In, 30 P, Ga, 3 C and 9 H in all, on 1.47 nm², which makes 0.68 of the added species per nm².", "definition": "A binding energy is the energy that takes one electron out of that atom's core shell, with the other electrons relaxed and the nuclei held, as in the main line of an X-ray photoelectron spectrum (XPS). It counts from the clean face's vacuum level, with the substrate's own lines held where they are on the clean face, as spectra are aligned in practice. A measured spectrum counts from the sample's Fermi level, and so lies several eV lower, so it's the distances between the lines here, the substrate's included, that compare with one. A shift is this line less the other, so that a positive one is a higher binding energy. Its initial-state part is the change in the depth of the shell's Kohn–Sham level without a hole, and its final-state part is the rest, which is negative where the hole is better screened. Satellites, multiplets and vibrations are left out.", "method": "Plane-wave PAW DFT in VASP 6.6.1, in r²SCAN, HSE06 and PBEsol, all on that one structure, with a cutoff of 450 eV, real-space projectors, Gaussian smearing of 0.05 eV, a shifted 2×2 mesh, and the Coulomb kernel cut off across the vacuum. The PAW files are In_d, P_GW, Ga_d, C and H. Each energy is the difference of two self-consistent total energies, with and without the hole (ΔSCF). The hole is spherical and has no spin, and the rest of the core is frozen. The runs have no spin. The electron leaves the slab. Our own classical correction turns the thin slab, with a hole in every cell, into a thick solid with one hole. It treats the hole as a charge in a layered dielectric (after Komsa and Pasquarello, Phys. Rev. Lett. 110, 095505, 2013), whose permittivity is the slab's own answer to a field in r²SCAN. With a hole the bands' fillings are held, with few or no empty bands, so VASP's warnings of too few bands and of their order are expected. The energy is minimised until a step gains under 3 meV, or for at most 16 steps (twice, if those still gain over 30), in PBEsol from the ground state's orbitals, and then in each other functional from the last one's. That aims at the state which grows out of the ground state, though where the hole pulls an empty level down, electrons can drift into it. HSE06 took one point of that mesh, plus r²SCAN's change from there to the whole mesh. Charges are Bader's, from critic2, and count the hole's own. They're only a rough guide to a shift, since a hole makes its atom's basin swell, and the border between two atoms of one element moves easily. So a species' gain of Bader electrons overstates what the hole draws from the slab, most of all where its atom is bonded to the surface. A bond here is a distance within about 0.4 Å of the sum of two covalent radii.", "scale": "The calculation gives only differences, so each functional is made to match one measured line of each element, which no shift depends on: Ga 2p3/2 at 1116.4 eV from the Fermi level in gallium (as given by the X-Ray Data Booklet), with HSE06 made to match r²SCAN on GaMe3 gas instead; C 1s at 290.84 eV in CH4 gas (as given by Wang and Chong, 2025); In 3d5/2 at 443.9 eV from the Fermi level in indium (as given by the X-Ray Data Booklet), with HSE06 made to match r²SCAN on InMe3 gas instead; P 2p3/2 at 137.04 eV in PH3 gas (our estimate from the 136.87 eV of Perry et al., 1974, on a later calibration). ", "known_errors": "Our lab check was on bare and ended faces of Si, Ge, diamond and SiC, small organic molecules on Si and Ge, and bare III–V faces. r²SCAN missed 31 measured shifts between two lines of one element in one sample by 0.12 eV on average, or 25% of their mean size (HSE06 by 0.12 eV and PBEsol by 0.14 eV), and by 0.6 at most, and had the right sign in 24 of the 25 of 0.2 eV or more. It missed 6 distances between lines of unlike elements by 0.17 eV on average, or 0.06% (HSE06 by 0.16 eV and PBEsol by 0.24 eV), and by 0.3 at most. In a change of those from one species or surface to another it missed by 0.23 eV, or 25% of the changes' mean size. That met our own marks. It had no case like this one, with such a species on this sort of substrate, so these values' errors may be larger. The scale of Ga and In is set in a metallic crystal, and carries over to other materials less well. On such scales r²SCAN's binding energies of gases were off from measurements by -0.1 to +0.1 eV for Sn, -1.2 to -0.3 eV for Ti, -1.1 to -0.3 eV for Cr, +0.3 to +0.4 eV for Fe and +0.2 to +0.9 eV for Co (at most 0.3%), and no other element was tested. A distance between such a line and another element's has that error too, and shifts between like compounds should be surer. On the molecules by which we chose the PAW files, r²SCAN's shifts differed on average from those of all-electron PySCF, whose whole core relaxes, by 0.04 eV for Ga (2%; 4 molecules; 0.29 eV in the final-state part alone), 0.05 eV for C (1%; 10 molecules; 0.03 eV in the final-state part alone), 0.04 eV for In (2%; 3 molecules; 0.08 eV in the final-state part alone) and 0.25 eV for P (7%; 6 molecules; 0.10 eV in the final-state part alone). In tests on a few insulators and semiconductors, a line moved by 0.03 eV on average and 0.16 at most with the holes twice as far apart, at the same coverage (21 holes, in PBEsol); by 0.03 eV on average and 0.10 at most with a thicker slab (9 holes, in PBEsol); by 0.01 eV on average and 0.08 at most with a finer k-mesh (15 holes, in PBEsol); by 0.03 eV on average and 0.13 at most with a cutoff of 600 eV and exact projectors (9 holes, in r²SCAN). Between our thin slabs of one compound, the distance of the substrate's own lines from each other varies by up to about 0.4 eV (0.7 in SrTiO₃). No shift of a surface species from a free molecule was checked against measurements, and such a one also has the error of the face's vacuum level. The lines are for this coverage, and include the field of the species in the other cells. In three PBEsol tests outside metals, a quarter of the coverage moved a line by 0.14 to 0.37 eV, or 14 to 27% of the species' change to the vacuum level. A line also depends on its structure: bonds 0.02 Å shorter moved one molecule's Hf 4f by 0.22 eV.", "substrate": {"about": "Its own lines are of a hole on one atom near the clean slab's middle, which is only 4 Å under its outermost atoms, moved by their initial-state shifts to the mean of that element's atoms there.", "binding_energy_eV": {"In 3d5/2": {"r²SCAN": 449.21, "HSE06": 449.18, "PBEsol": 449.12}, "P 2p3/2": {"r²SCAN": 133.32, "HSE06": 133.34, "PBEsol": 133.51}}, "electronic_permittivity_in_the_slab's_middle_in_r²SCAN": 9.9, "change_of_the_vacuum_level_from_the_clean_face's_in_r²SCAN_eV": -0.35}, "lines": [{"line": "Ga 2p3/2", "atom": "Ga1", "which_is": "Ga in C2H6Ga, bonded to 2 C, and to P of the surface", "atoms_like_it_with_itself": 1, "bond_lengths_ang": {"C": [1.96, 1.96], "surface P": [2.31]}, "height_over_the_clean_face's_outermost_heavy_atom_ang": 1.1, "binding_energy_eV": {"r²SCAN": 1122.43, "HSE06": 1122.44, "PBEsol": 1122.22}, "shifts": [{"from": "free GaMe3's Ga bonded to 3 C", "eV": {"r²SCAN": -0.73, "HSE06": -0.72, "PBEsol": -0.86}, "initial-state_part_in_r²SCAN_eV": 1.44, "final-state_part_in_r²SCAN_eV": -2.17}], "in_r²SCAN": {"bader_charge_without_and_with_the_hole_e": [1.11, 1.22], "species'_gain_of_bader_electrons_with_the_hole": 0.53, "correction_for_the_hole's_images_already_included_eV": 2.16}}, {"line": "C 1s", "atom": "C2", "which_is": "C in CH3, bonded to 3 H, and to In of the surface", "atoms_like_it_with_itself": 1, "bond_lengths_ang": {"H": [1.09, 1.09, 1.09], "surface In": [2.17]}, "height_over_the_clean_face's_outermost_heavy_atom_ang": 1.7, "binding_energy_eV": {"r²SCAN": 287.89, "HSE06": 287.88, "PBEsol": 288.0}, "shifts": [{"from": "free GaMe3's C bonded to 3 H and Ga", "eV": {"r²SCAN": -1.69, "HSE06": -1.72, "PBEsol": -1.68}, "initial-state_part_in_r²SCAN_eV": 0.39, "final-state_part_in_r²SCAN_eV": -2.08}], "in_r²SCAN": {"bader_charge_without_and_with_the_hole_e": [-0.35, -1.2], "species'_gain_of_bader_electrons_with_the_hole": 0.42, "correction_for_the_hole's_images_already_included_eV": 2.25}}, {"line": "C 1s", "atom": "C3", "which_is": "C in C2H6Ga, bonded to 3 H and Ga", "atoms_like_it_with_itself": 2, "bond_lengths_ang": {"H": [1.09, 1.09, 1.1], "Ga": [1.96]}, "height_over_the_clean_face's_outermost_heavy_atom_ang": 1.7, "binding_energy_eV": {"r²SCAN": 288.87, "HSE06": 288.86, "PBEsol": 288.87}, "shifts": [{"from": "free GaMe3's C bonded to 3 H and Ga", "eV": {"r²SCAN": -0.71, "HSE06": -0.74, "PBEsol": -0.81}, "initial-state_part_in_r²SCAN_eV": 1.14, "final-state_part_in_r²SCAN_eV": -1.85}], "in_r²SCAN": {"bader_charge_without_and_with_the_hole_e": [-0.43, -1.24], "species'_gain_of_bader_electrons_with_the_hole": 0.27, "correction_for_the_hole's_images_already_included_eV": 2.29}}, {"line": "In 3d5/2", "atom": "In4", "which_is": "surface In bonded to 3 P, and to C of the species", "atoms_like_it_with_itself": 1, "bond_lengths_ang": {"P": [2.55, 2.59, 2.67], "species C": [2.17]}, "height_over_the_clean_face's_outermost_heavy_atom_ang": -0.1, "binding_energy_eV": {"r²SCAN": 448.82, "HSE06": 448.78, "PBEsol": 448.78}, "shifts": [{"from": "the substrate's own line", "eV": {"r²SCAN": -0.39, "HSE06": -0.4, "PBEsol": -0.34}, "initial-state_part_in_r²SCAN_eV": -0.67, "final-state_part_in_r²SCAN_eV": 0.28}], "in_r²SCAN": {"bader_charge_without_and_with_the_hole_e": [1.01, 1.21], "correction_for_the_hole's_images_already_included_eV": 2.06}}, {"line": "P 2p3/2", "atom": "P5", "which_is": "surface P bonded to 3 In, and to Ga of the species", "atoms_like_it_with_itself": 1, "bond_lengths_ang": {"In": [2.53, 2.59, 2.67], "species Ga": [2.31]}, "height_over_the_clean_face's_outermost_heavy_atom_ang": -0.3, "binding_energy_eV": {"r²SCAN": 133.61, "HSE06": 133.62, "PBEsol": 133.76}, "shifts": [{"from": "the substrate's own line", "eV": {"r²SCAN": 0.29, "HSE06": 0.28, "PBEsol": 0.25}, "initial-state_part_in_r²SCAN_eV": 0.03, "final-state_part_in_r²SCAN_eV": 0.26}], "in_r²SCAN": {"bader_charge_without_and_with_the_hole_e": [-0.95, -0.95], "correction_for_the_hole's_images_already_included_eV": 2.05}}], "agreement_of_the_functionals": {"shifts_whose_sign_they_agree_on": 5, "shifts_whose_sign_they_disagree_on": 0, "their_mean_span": "0.07 eV, or 10% of the shifts' mean size"}, "clean_face's_top_atoms'_binding_energies_in_r²SCAN_eV": ["P bonded to 3 In, 0.0 Å deep: 133.15", "In bonded to 3 P, 0.7 Å deep: 449.51"], "structure": {"about": "In Å, with z along the outward normal. The atoms with lines are numbered, and the rest of the species and the slab's nearest atoms follow.", "cell_ang": [[12.486, 0.0, 0.0], [0.0, 11.772, 0.0], [0.0, 0.0, 22.0]], "atoms": ["Ga1 0.00 0.00 0.00", "C2 -2.05 -4.50 0.56", "C3 -1.71 0.74 0.61", "In4 -2.34 -3.31 -1.23", "P5 -0.12 -1.84 -1.40", "H -2.03 0.19 1.50", "H -2.51 0.61 -0.13", "H -1.60 1.79 0.89", "C 1.71 0.75 0.60", "H 2.50 0.64 -0.14", "H 2.05 0.19 1.48", "H 1.59 1.79 0.90", "H -2.04 -3.84 1.43", "H -2.86 -5.22 0.65", "H -1.10 -5.04 0.49", "In 2.14 -2.90 -1.81", "P -4.24 -1.62 -1.12", "In -0.10 -0.35 -3.52", "P -2.17 -4.72 -3.39", "In -2.17 2.99 -1.78", "In 2.01 2.99 -1.81", "P 4.14 -1.61 -1.14", "P -0.07 4.21 -1.14", "P -4.25 4.23 -1.15", "P -2.18 1.11 -3.47", "P 2.00 1.10 -3.47"]}, "run_times": ["the ground state of a slab in VASP, in PBEsol and then r²SCAN, with its answer to a field (73 atoms): 928 s on 16 vCPUs (AMD EPYC).", "the ground state of a slab in VASP, in PBEsol and then r²SCAN and then HSE06 (73 atoms): 1,565 s on 16 vCPUs (Intel Xeon).", "a core hole of a slab in VASP, in PBEsol and then r²SCAN, 5 runs (73 atoms): 337 to 757 s each on 16 vCPUs (AMD EPYC).", "a core hole of a slab in VASP, in PBEsol and then r²SCAN and then HSE06, 5 runs (73 atoms): 994 to 1,373 s each on 16 vCPUs (AMD EPYC, Intel Xeon)."]}